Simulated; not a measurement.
{"material": "amorphous SiO₂/largely crystalline HfO₂ with an oxide layer of 75% Ge and 25% Ce", "family": "dipole layers between amorphous silica and largely crystalline hafnia", "design": {"dopant": "Ge", "codopant": "Ce", "share": 25}, "added_cations_1e14_per_cm2": {"Ce": 1.81, "Ge": 5.44}, "method": "Learned potentials made this structure. NEP89 quenched the two films, and PET-MAD relaxed them, and then, with every mass set to 25 u, melted the middle of the stack at 5000 K, held it at 3200 K for 4.5 ps, cooled it to 1400 K in 9 ps and then to 100 K, and relaxed it. r²SCAN at 500 eV (PAW, Γ point, dipole correction) then relaxed it for up to 12 steps, towards 0.12 eV/Å. Atoms tagged 0 stayed where the potentials put them, and those tagged 2 moved as one body. The undoped stacks' and crystalline oxides' values were calculated beforehand in the DFT code, with the same PAW files. A threshold shift is the vacuum step of a blank, which is the same stack with a layer of HfO₂, less this stack's.", "check_against_measurements": "This method missed its check: for six elements, differences between mean shifts were 0.32 V off, where 0.25 was allowed and predicting no change gives 0.44. That supports a large change's direction, and not its size. The other quantities are unchecked. No measured shift was compared for Ce. No measured shift was compared for Ge.", "limits": "There is no silicon channel, gate metal or fixed charge, and the layer was put at the interface by hand. The potentials have no explicit long-range electrostatics. PET-MAD's energies favour large dipoles more than r²SCAN's do, so it probably exaggerates differences between layers. The slab's free faces can set its gap. The melt's height is fixed by an assumed volume for each oxide, which the added thickness mostly repeats.", "note": "This is one small glass. Its step scatters from glass to glass by 0.6 to 1.2 V, depending on the layer, so only the mean of many is a prediction. A state's shares are as the DFT code divides it among the atoms, and another division would give other shares.", "zero_of_the_shifts": "The blank only adds HfO₂ to HfO₂, which should shift nothing, yet its vacuum step lies 0.26 ± 0.05 V from that of the stack with no layer, for an unknown cause. So the zero of these shifts is unsure by about that much, and those from the blank were mostly more negative than the measured ones.", "threshold_shift_of_all_cells_V": {"mean": -0.281, "standard_error": 0.07, "cells": 121, "mean_from_the_stack_with_no_layer": -0.006}, "r2SCAN": {"vacuum_step_hafnia_less_silica_eV": -1.39, "slab_gap_eV": 1.99, "highest_filled_state_shares": {"O": 0.95, "Si": 0.0, "Hf": 0.05, "Ge": 0.0, "Ce": 0.0}, "lowest_empty_state_shares": {"O": 0.03, "Si": 0.0, "Hf": 0.0, "Ge": 0.0, "Ce": 0.97}, "threshold_shift_V": 0.1, "largest_force_left_eV_per_angstrom": 0.352, "dopants": {"Ce": {"effective_coordination_number": 4.03, "oxygen_bond_angstrom": 2.153, "share_of_its_oxygens_on_Si": 0.29, "share_of_its_oxygens_on_Hf": 0.29}, "Ge": {"effective_coordination_number": 3.97, "oxygen_bond_angstrom": 1.755, "share_of_its_oxygens_on_Si": 0.21, "share_of_its_oxygens_on_Hf": 0.37}}, "Si_O_Si_bridges": 45, "oxygens_on_one_Si": 6, "O_O_bonds": 0}, "structure_from_the_learned_potentials": {"cell_angstrom": [10.5, 10.5, 29.0], "elements": "O Si O Si O O O Si Si Si Si O O O O O O O Si O O O O O O O O Si Si O O O Si Si Si Si O O O O O Si O Si Si O O Si O O O Si Si Si O O Si O O O O O O O O O O Si Si O O Si O O O Hf Hf O O O O Hf Hf O O Hf O O O Hf Hf O Hf O O O O O O Hf Hf Hf O Hf Hf O O O O O O O O O Hf Hf Hf O O O O Hf Hf O O O Hf O O Hf O Hf Hf O Hf O O O O Hf O O O O O O Ge O Ce O O O O Ge O Ce Ge O O O O O Ge O Ge O O Ge", "tags": "000111001000100001110011001000101100001100001110000111111100111110111110122111221122221221111121112222111211111111122221222222111121212122122222111111111111111111111111", "positions_angstrom": [[5.39, 8.342, 5.653], [2.246, 3.444, 5.737], [2.34, 6.485, 7.721], [2.307, 8.53, 11.636], [8.957, 5.149, 10.369], [6.266, 9.952, 12.447], [1.194, 2.421, 5.02], [0.856, 8.887, 6.236], [8.94, 4.032, 9.216], [4.861, 2.137, 6.352], [2.404, 6.354, 6.092], [0.125, 1.775, 7.345], [9.79, 9.708, 10.061], [1.341, 10.381, 5.798], [5.27, 7.155, 7.969], [6.27, 3.005, 6.364], [5.158, 4.375, 8.212], [3.723, 3.463, 10.194], [1.086, 2.585, 11.179], [8.656, 0.875, 16.766], [3.773, 2.955, 5.445], [7.704, 4.504, 8.247], [8.938, 10.039, 12.429], [4.946, 2.947, 12.724], [3.962, 6.274, 5.723], [1.108, 8.76, 7.833], [2.365, 8.089, 10.045], [6.443, 4.4, 7.216], [5.823, 9.786, 6.267], [7.312, 9.922, 5.678], [7.349, 0.198, 9.964], [1.628, 7.661, 5.497], [5.152, 4.495, 13.293], [7.347, 1.759, 10.365], [0.986, 2.712, 8.325], [5.941, 8.342, 8.824], [6.418, 5.698, 6.224], [5.719, 9.681, 7.896], [3.684, 9.341, 11.957], [1.07, 9.546, 11.911], [4.353, 1.982, 7.903], [0.433, 1.247, 5.841], [5.031, 0.62, 5.793], [8.786, 10.09, 6.231], [10.236, 10.329, 11.506], [5.441, 8.366, 10.375], [5.297, 7.676, 13.143], [1.553, 7.498, 8.735], [9.752, 8.802, 5.968], [9.444, 0.815, 5.379], [1.853, 4.984, 5.402], [3.668, 3.441, 11.815], [10.472, 5.6, 10.783], [5.224, 8.802, 11.952], [0.013, 1.443, 11.621], [0.713, 4.186, 11.272], [7.565, 0.349, 12.787], [6.017, 2.466, 9.865], [0.121, 3.906, 8.972], [8.699, 10.322, 7.846], [7.591, 8.276, 9.012], [6.68, 4.954, 13.171], [1.101, 7.592, 15.163], [0.487, 6.509, 9.5], [1.531, 2.035, 9.68], [2.088, 3.343, 7.336], [3.885, 5.002, 12.351], [8.388, 9.678, 9.26], [4.766, 3.054, 9.056], [8.596, 2.522, 9.681], [7.487, 1.747, 11.963], [5.295, 6.881, 6.367], [5.494, 1.299, 17.819], [7.777, 0.566, 23.976], [7.448, 9.316, 22.163], [4.793, 6.051, 19.888], [7.466, 0.582, 18.232], [8.873, 7.742, 19.604], [10.217, 0.571, 23.925], [4.92, 9.322, 21.967], [10.337, 2.275, 14.681], [1.922, 4.017, 18.362], [1.086, 4.066, 22.452], [2.526, 4.065, 23.978], [4.967, 7.57, 23.925], [8.922, 5.816, 23.552], [6.066, 6.054, 18.393], [7.776, 4.066, 23.98], [2.199, 2.316, 22.164], [9.726, 2.408, 19.892], [7.556, 7.511, 17.894], [4.838, 9.796, 15.662], [7.256, 4.349, 18.558], [3.734, 7.895, 19.594], [2.526, 0.565, 23.978], [1.182, 9.279, 18.431], [2.38, 2.536, 12.163], [0.792, 0.567, 20.398], [7.449, 2.317, 22.165], [3.671, 5.815, 23.553], [3.672, 9.314, 23.552], [6.336, 4.067, 22.453], [0.725, 4.097, 20.224], [9.952, 5.872, 19.756], [10.204, 9.241, 19.883], [2.198, 9.316, 22.163], [7.753, 0.768, 14.336], [6.114, 7.584, 20.431], [8.592, 5.733, 18.061], [1.578, 3.847, 16.422], [2.845, 2.518, 19.477], [3.009, 5.555, 19.213], [3.366, 7.357, 16.85], [8.719, 4.264, 20.102], [4.763, 2.146, 19.641], [1.085, 0.566, 22.452], [8.922, 2.316, 23.554], [10.217, 4.071, 23.922], [10.171, 2.323, 21.968], [9.131, 8.347, 16.931], [7.777, 7.566, 23.977], [1.086, 7.566, 22.45], [8.922, 9.316, 23.552], [2.526, 7.564, 23.976], [10.17, 9.325, 21.966], [10.17, 5.825, 21.967], [5.132, 9.327, 19.886], [4.11, 3.714, 17.719], [8.927, 0.291, 19.588], [2.142, 7.364, 18.449], [2.199, 5.815, 22.163], [1.941, 0.752, 18.671], [6.336, 7.566, 22.452], [4.792, 2.201, 15.354], [6.335, 0.565, 22.451], [6.511, 9.233, 18.339], [7.449, 5.815, 22.166], [10.217, 7.571, 23.923], [0.762, 5.871, 18.203], [3.671, 2.315, 23.554], [4.921, 2.322, 21.969], [4.966, 4.07, 23.925], [4.967, 0.568, 23.924], [4.92, 5.825, 21.968], [0.504, 2.274, 18.371], [6.144, 0.644, 20.301], [0.345, 3.893, 15.217], [10.317, 10.038, 14.961], [7.712, 5.687, 14.896], [0.88, 7.486, 20.324], [4.751, 4.904, 14.884], [3.689, 0.215, 19.587], [9.293, 4.594, 15.608], [10.036, 8.384, 15.443], [6.691, 4.009, 16.594], [4.437, 7.744, 15.152], [4.985, 3.715, 16.221], [2.223, 7.374, 12.802], [2.811, 0.82, 16.902], [0.999, 4.954, 13.978], [7.847, 2.438, 18.844], [10.367, 6.577, 12.049], [9.301, 0.954, 15.167], [9.318, 7.229, 14.286], [4.45, 0.824, 16.365], [6.641, 7.196, 16.029], [5.753, 4.03, 20.103], [0.741, 6.659, 13.599]]}, "structure_after_r2SCAN": {"cell_angstrom": [10.5, 10.5, 29.0], "elements": "O Si O Si O O O Si Si Si Si O O O O O O O Si O O O O O O O O Si Si O O O Si Si Si Si O O O O O Si O Si Si O O Si O O O Si Si Si O O Si O O O O O O O O O O Si Si O O Si O O O Hf Hf O O O O Hf Hf O O Hf O O O Hf Hf O Hf O O O O O O Hf Hf Hf O Hf Hf O O O O O O O O O Hf Hf Hf O O O O Hf Hf O O O Hf O O Hf O Hf Hf O Hf O O O O Hf O O O O O O Ge O Ce O O O O Ge O Ce Ge O O O O O Ge O Ge O O Ge", "tags": "000111001000100001110011001000101100001100001110000111111100111110111110122111221122221221111121112222111211111111122221222222111121212122122222111111111111111111111111", "positions_angstrom": [[5.39, 8.342, 5.653], [2.246, 3.444, 5.737], [2.34, 6.485, 7.721], [2.363, 8.567, 11.571], [8.968, 5.12, 10.378], [6.242, 10.07, 12.447], [1.194, 2.421, 5.02], [0.856, 8.887, 6.236], [8.94, 4.02, 9.202], [4.861, 2.137, 6.352], [2.404, 6.354, 6.092], [0.125, 1.775, 7.345], [9.793, 9.642, 10.056], [1.341, 10.381, 5.798], [5.27, 7.155, 7.969], [6.27, 3.005, 6.364], [5.158, 4.375, 8.212], [3.73, 3.436, 10.19], [1.111, 2.514, 11.173], [8.746, 0.888, 16.744], [3.773, 2.955, 5.445], [7.704, 4.504, 8.247], [8.916, 10.036, 12.404], [4.978, 2.946, 12.698], [3.962, 6.274, 5.723], [1.108, 8.76, 7.833], [2.409, 8.13, 9.992], [6.443, 4.4, 7.216], [5.823, 9.786, 6.267], [7.312, 9.922, 5.678], [7.372, 0.189, 9.967], [1.628, 7.661, 5.497], [5.147, 4.508, 13.241], [7.37, 1.757, 10.339], [0.986, 2.712, 8.325], [5.941, 8.342, 8.824], [6.418, 5.698, 6.224], [5.719, 9.681, 7.896], [3.698, 9.423, 11.909], [1.059, 9.462, 11.91], [4.353, 1.982, 7.903], [0.433, 1.247, 5.841], [5.031, 0.62, 5.793], [8.786, 10.09, 6.231], [10.233, 10.27, 11.499], [5.459, 8.411, 10.376], [5.318, 7.763, 13.116], [1.553, 7.498, 8.735], [9.752, 8.802, 5.968], [9.444, 0.815, 5.379], [1.853, 4.984, 5.402], [3.674, 3.397, 11.809], [10.491, 5.528, 10.79], [5.245, 8.89, 11.937], [0.039, 1.375, 11.605], [0.72, 4.11, 11.28], [7.586, 0.408, 12.776], [6.036, 2.456, 9.842], [0.121, 3.906, 8.972], [8.699, 10.322, 7.846], [7.59, 8.261, 8.995], [6.635, 5.039, 13.002], [0.727, 7.449, 14.855], [0.531, 6.505, 9.571], [1.539, 2.011, 9.661], [2.088, 3.343, 7.336], [3.838, 4.965, 12.34], [8.391, 9.658, 9.251], [4.776, 3.046, 9.052], [8.617, 2.502, 9.635], [7.547, 1.798, 11.933], [5.295, 6.881, 6.367], [5.534, 1.332, 17.762], [7.745, 0.652, 23.93], [7.417, 9.402, 22.116], [4.82, 6.128, 19.828], [7.5, 0.641, 18.186], [8.894, 7.831, 19.525], [10.186, 0.657, 23.879], [4.888, 9.409, 21.92], [10.403, 2.337, 14.71], [1.92, 4.106, 18.38], [1.055, 4.152, 22.405], [2.494, 4.151, 23.931], [4.935, 7.657, 23.878], [8.891, 5.903, 23.505], [6.102, 6.121, 18.349], [7.745, 4.152, 23.934], [2.168, 2.402, 22.117], [9.727, 2.468, 19.843], [7.595, 7.57, 17.814], [4.919, 9.871, 15.647], [7.284, 4.422, 18.516], [3.796, 7.984, 19.401], [2.495, 0.652, 23.931], [1.191, 9.373, 18.402], [2.409, 2.457, 12.148], [0.795, 0.658, 20.347], [7.417, 2.404, 22.118], [3.64, 5.902, 23.506], [3.64, 9.401, 23.505], [6.305, 4.154, 22.406], [0.736, 4.184, 20.188], [9.951, 5.956, 19.702], [10.22, 9.326, 19.845], [2.167, 9.402, 22.117], [7.808, 0.858, 14.312], [6.103, 7.666, 20.392], [8.625, 5.791, 18.004], [1.643, 3.904, 16.438], [2.872, 2.608, 19.429], [3.042, 5.651, 19.121], [3.136, 7.484, 16.654], [8.733, 4.336, 20.053], [4.792, 2.25, 19.569], [1.054, 0.653, 22.406], [8.891, 2.403, 23.507], [10.186, 4.158, 23.875], [10.14, 2.41, 21.921], [9.11, 8.325, 16.761], [7.746, 7.652, 23.93], [1.055, 7.653, 22.403], [8.89, 9.402, 23.506], [2.495, 7.651, 23.929], [10.139, 9.412, 21.919], [10.138, 5.911, 21.92], [5.157, 9.417, 19.83], [4.33, 3.763, 17.738], [8.933, 0.367, 19.563], [2.135, 7.457, 18.366], [2.167, 5.901, 22.116], [1.967, 0.83, 18.63], [6.304, 7.653, 22.405], [4.838, 2.263, 15.321], [6.304, 0.652, 22.404], [6.562, 9.291, 18.304], [7.418, 5.902, 22.119], [10.186, 7.658, 23.876], [0.766, 5.942, 18.167], [3.64, 2.402, 23.507], [4.89, 2.408, 21.922], [4.935, 4.157, 23.878], [4.936, 0.654, 23.877], [4.888, 5.911, 21.921], [0.516, 2.354, 18.337], [6.159, 0.731, 20.244], [0.496, 3.958, 15.154], [10.33, 10.063, 14.863], [7.71, 5.793, 14.695], [0.883, 7.571, 20.279], [4.847, 4.921, 14.844], [3.712, 0.312, 19.525], [9.518, 4.9, 15.249], [9.772, 8.415, 15.132], [6.847, 4.08, 16.499], [4.584, 7.819, 15.172], [5.137, 3.75, 16.195], [2.389, 7.344, 12.67], [2.838, 0.892, 16.855], [1.441, 4.846, 13.93], [7.87, 2.504, 18.774], [10.379, 6.412, 12.146], [9.364, 0.996, 15.138], [8.589, 7.62, 14.109], [4.477, 0.889, 16.33], [6.542, 7.223, 16.022], [5.795, 4.121, 20.098], [1.052, 6.48, 13.437]]}, "run_times": ["melt and quench of 2 cells with the learned potential PET-MAD, 64 runs (168 atoms): 2,099 to 6,248 s each on 4 vCPUs (AMD EPYC, Intel Xeon).", "r²SCAN relaxation, 127 runs (168 atoms): 336 to 10,335 s each on 16 vCPUs (AMD EPYC, Intel Xeon).", "HSE06 single point, 4 runs (168 atoms): 605 to 1,280 s each on 16 vCPUs (AMD EPYC, Intel Xeon)."]}